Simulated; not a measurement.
{"formula": "Na6VF8", "space_group": "Fm-3m", "property": "Bader charges", "method": {"name": "r²SCAN+U (U = 1 eV on V), with Bader's analysis of the density", "program": "our DFT code", "known_error": "In our tests on over 100 crystals, our DFT code's and VASP's mean charges of an element differed by 0.01 e in the median, and by about 0.3 e at most, in perchlorates, where our DFT code's match a calculation with all the electrons."}, "notes": ["A Bader charge is not an oxidation state: in a salt it's usually smaller, and in an alloy it also counts how the atoms share the space.", "Our own script averages the atoms' charges, and gives any maximum of the density on a bond between two like atoms of a non-metal or metalloid to those atoms.", "The remaining notes are on the crystal's structure and ground state.", "In our tests on five chlorides and bromides, the gap in r²SCAN with a U was up to 1.5 eV too narrow. We have tested no fluoride, whose gap may be several eV too narrow.", "r²SCAN+U can choose the wrong magnetic order, or give one to a crystal that really has none."], "caution": "The crystal's structure or ground state is in some doubt; see the notes after the results.", "values": {"mean_charges_e": {"Na": 0.9, "V": 1.57, "F": -0.87}, "mean_basin_volumes_Å3": {"Na": 8.0, "V": 10.1, "F": 16.6}}, "structure": {"cell": {"a": 9.2}, "sites": [["Na", "24d", 0, 0.25, 0.25], ["V", "4a", 0, 0, 0], ["F", "8c", 0.25, 0.25, 0.25], ["F", "24e", 0.226, 0, 0]], "relaxed_in": "r²SCAN+U (U = 1 eV on V)", "starting_structure": "a calculated one from the Alexandria database"}, "ground_state": {"method": "r²SCAN+U", "program": "our DFT code", "energy_above_hull_meV_per_atom": 6, "magnetic_order": "ferromagnetic", "kind_of_order_is_decided_in_this_method": false}, "notes_on_the_results": {"notes": ["The remaining notes are on the crystal's structure and ground state.", "The magnetic order is undecided, since the lowest states are too close to rank with confidence.", "The gap depends on the order: in r²SCAN+U and on the same k-points, another state, with opposed spins and no net moment, has a gap that is 0.09 eV wider."]}, "run_times": {"this_property": ["Our DFT code, r²SCAN+U single point with Bader charges (15 atoms, 6×6×6 k-mesh, spin-polarised): 33 s on 4 vCPUs (Intel Xeon)."]}}